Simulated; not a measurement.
{"formula": "NbNi4Ga", "space_group": "C2/m", "property": "plasma frequency and Fermi velocity", "method": {"name": "r²SCAN", "program": "The DFT code and BoltzTraP2 26.3.1", "known_error": "In our tests on 28 metals, its plasma frequencies missed the measured ones by 13% in the median and were mostly too high, most of all in the magnets Fe and FeSn, at 1.7 and 2.6 times the measured."}, "notes": ["BoltzTraP2 interpolated the bands from 741 irreducible k-points. The sums over the Fermi surface are at 300 K, without spin–orbit coupling. The plasma frequency is Drude's, unscreened. All electrons are taken to have one mean free path λ, which isn't calculated. Correlations that make electrons heavier are left out."], "values": {"plasma_frequency_eV": 3.39, "rms_fermi_velocity_1e5_m_per_s": 2.82, "resistivity_times_mean_free_path_1e-16_ohm_m2": 14.1, "lowest_plasma_frequency_eV": 2.49, "highest_plasma_frequency_eV": 3.99, "resistivity_times_mean_free_path_along_best_axis_1e-16_ohm_m2": 9.47, "resistivity_times_mean_free_path_along_worst_axis_1e-16_ohm_m2": 27.1}, "structure": {"cell": {"a": 8.273, "b": 3.45, "c": 5.411, "beta": 108.96}, "sites": [["Nb", "2a", 0, 0, 0], ["Ni", "4i", 0.3313, 0, 0.1648], ["Ni", "4i", 0.3355, 0, 0.6615], ["Ga", "2c", 0, 0, 0.5]], "relaxed_in": "r²SCAN", "starting_structure": "a calculated one from the Alexandria database"}, "ground_state": {"method": "r²SCAN", "program": "dft", "energy_above_hull_meV_per_atom": 90, "magnetic_order": "none"}, "notes_on_the_results": {"notes": ["The plasma frequency is 3.99 eV along b, 3.50 at 22° from the normal to the ab plane and 2.49 at 5° from [10−1], with a root mean square of 3.39. On their own k-mesh, these sums have 0.67 states per eV and atom at the Fermi level.", "The resistivity times λ is 9.47 × 10⁻¹⁶ Ω m² along b, 14.2 at 14° from the normal to the ab plane and 27.1 at 14° from a, with a harmonic mean of 14.1."]}, "run_times": {"this_property": ["r²SCAN single point with band energies, 2 runs (6 atoms, 576 k-points): 17 s (bands at 262 k-points) and 25 s (bands at 320 k-points) on 4 vCPUs (AMD EPYC).", "r²SCAN single point with band energies (6 atoms, 576 k-points, bands at 741 k-points): 9 s on 16 vCPUs (AMD EPYC).", "BoltzTraP2, band interpolation and Boltzmann transport, 2 runs (6 atoms, 5 bands): 6 s (262 irreducible k-points) and 6 s (741 irreducible k-points) on 4 vCPUs (Intel Xeon).", "Together these used 6.0 vCPU-minutes."]}}